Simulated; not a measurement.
{"formula": "ZrTiS4", "space_group": "P2/m", "property": "refractive index and optical absorption", "method": {"name": "r²SCAN+rVV10 by independent particles, moved to HSE06's gap, without excitons, local fields, phonons or spin–orbit coupling", "program": "dft", "known_error": "In our tests on 54 crystals with direct gaps over 1.2 eV, it missed the refractive index measured below the gap by 3% on average, while Abbe numbers were about a quarter too high, and absorption near the edge was often only half the measured."}, "notes": ["Local fields would lower the index and the absorption most for light polarised perpendicular to its layers. In our tests on four layered semiconductors, that index less the one within the layers was 0.2 to 0.6 too high, so a large birefringence may be half the real one, and a small one many times too small or of the wrong sign.", "The onsets share the error of HSE06's gap. In our tests on 150 semiconductors to which it gave 1 to 4 eV, HSE06 missed the measured gap by 0.3 eV on average, and was up to about 1 eV too narrow in ionic ones."], "caution": "The crystal's structure or ground state is in some doubt; see the notes after the results.", "values": {"refractive_index_at_long_wavelengths": 3.24, "electronic_permittivity": 10.5, "refractive_index_at_589_nm": 4.07, "refractive_index_at_589_nm_by_polarisation": {"along c": 3.64, "along b": 4.26, "along a": 4.28}, "birefringence_at_long_wavelengths": 0.57, "birefringence_at_589_nm": 0.637, "abbe_number": null, "onset_of_direct_absorption_at_1_per_μm_eV": 1.39, "onset_above_band_gap_eV": 0.33, "onset_of_direct_absorption_at_10_per_μm_eV": 1.83, "direct_absorption_at_589_nm_per_μm": 21, "efficiency_of_an_ideal_solar_cell_0.5_μm_thick_by_direct_absorption_percent": 22.1}, "structure": {"cell": {"a": 6.149, "b": 3.549, "c": 5.79, "beta": 90.11}, "sites": [["Zr", "1a", 0, 0, 0], ["Ti", "1e", 0.5, 0.5, 0], ["S", "2m", 0.3467, 0, 0.2418], ["S", "2n", 0.1799, 0.5, 0.7504]], "relaxed_in": "r²SCAN+rVV10", "starting_structure": "a calculated one from the Alexandria database"}, "ground_state": {"method": "r²SCAN+rVV10", "program": "dft", "energy_above_hull_meV_per_atom": 23, "magnetic_order": "none"}, "notes_on_the_results": {"notes": ["Every transition is moved up by 0.56 eV, which makes the least direct gap 1.30 eV, as in HSE06. The band gap in HSE06 is 1.05 eV, and without phonons nothing is absorbed between the two.", "The transition across r²SCAN+rVV10's least direct gap, at Γ, is weak: its Kane energy 2|p|²/m is 0.03 eV, as a mean over polarisations. The first transition at that point whose mean Kane energy is 1 eV or more lies 0.39 eV higher.", "Some polarisation reaches 1 per μm at 1.38 eV, and at 1.69 eV all of them do, a spread of 0.32 eV. The first polarisation lies along b and the last nearly perpendicular to the ab plane, 90° apart.", "Up to 8 eV, the mean ε₂, smoothed, has peaks of 15 at 2.7 eV, 8.7 at 4.6 eV and 8.6 at 6.2 eV.", "Light of 589 nm lies above the direct gap, so the index there is the real part of a complex one, which we haven't tested and which can change fast with the wavelength. The mean index doesn't rise from 656 nm to 486, where it is 4.20 and 4.10, so it has no Abbe number.", "Sunlight (AM1.5G) offers 45.5 mA/cm² above the band gap of 1.05 eV, of which a film 500 nm thick on a mirror, with no reflection at its front, absorbs 32.0 by direct transitions. With only the radiative loss of a perfect absorber with that gap, a film's efficiency would be 22.1%.", "The remaining notes are on the crystal's structure and ground state.", "At its size, the gap in r²SCAN+rVV10 is typically 20 to 40% too narrow, by our tests, and can be under half the real one."]}, "run_times": {"this_property": ["HSE06 single point with band energies (6 atoms, 128 k-points, bands at 5 k-points): 21 s on 16 vCPUs (AMD EPYC).", "r²SCAN+rVV10 single point with independent-particle optics, 2 runs (6 atoms, 240 k-points): 19 s (1 k-point for the optics, 20 empty bands) and 4.6 min (35 empty bands) on 4 vCPUs (AMD EPYC).", "Together these used 25 vCPU-minutes."]}}